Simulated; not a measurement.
{"formula": "Mn2Rh9Cu", "space_group": "P4/mmm", "property": "altermagnetism and spin splitting", "method": {"name": "r²SCAN", "program": "dft", "known_error": "Its classing of a given order agreed with a second analysis for all 137 antiferromagnets in our tests, so it is as sure as the calculated order and structure."}, "notes": ["The remaining notes are on the crystal's structure and ground state.", "r²SCAN can give a metal moments that are too large, or that the real one lacks, and can choose the wrong order."], "caution": "The crystal's structure or ground state is in some doubt; see the notes after the results.", "structure": {"cell": {"a": 3.791, "c": 11.326}, "sites": [["Mn", "2g", 0, 0, 0.3318], ["Rh", "1c", 0.5, 0.5, 0], ["Rh", "2e", 0, 0.5, 0.5], ["Rh", "2h", 0.5, 0.5, 0.3328], ["Rh", "4i", 0, 0.5, 0.1656], ["Cu", "1a", 0, 0, 0]], "relaxed_in": "r²SCAN", "starting_structure": "a calculated one from the Alexandria database"}, "values": {"is_altermagnet": false, "largest_spin_moment_within_a_sphere_μB": 3.67}, "ground_state": {"method": "r²SCAN", "program": "dft", "energy_above_hull_meV_per_atom": 43, "magnetic_order": "antiferromagnetic"}, "notes_on_the_results": {"notes": ["In the calculated order, spins are opposed in half of the Mn–Mn pairs at 3.79 Å and in none at 3.81 Å. The real crystal's pattern can be another.", "It isn't an altermagnet, since a translation takes one spin's atoms to the other's, which makes the two spins' bands the same at every k-point. None of the orders that were searched is one.", "The remaining notes are on the crystal's structure and ground state.", "In its magnetic order, a distortion strains the crystal by up to 0.3%, which is averaged out in the structure that is given."]}}